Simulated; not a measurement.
{"material": "GaN with Zn on 12.5% of the cation sites and Sn on 12.5% of the cation sites, stress-free", "wanted": "its permittivity, stiffness and piezoelectric constants", "series": ["GaN with 6 Zn on cation sites and 6 X on cation sites, in a cell of 48 formula units, stress-free: the element X changes", "GaN with 6 X on cation sites and 6 Sn on cation sites, in a cell of 48 formula units, stress-free: the element X changes", "GaN with n Zn on cation sites and n Sn on cation sites, in a cell of 48 formula units, stress-free: the number n changes"], "method": "Plane-wave PAW DFT in our DFT code, at 0 K, in a neutral periodic cell of 48 formula units, Ga36Zn6Sn6N48, with a smooth cutoff centred at 570 eV (510 in HSE06). Structures were searched with the learned potential PET-MAD, and relaxed on the forces of r²SCAN+rVV10. The cations are in one fixed quasi-random arrangement. The cell's a and c are relaxed, and it keeps its hexagonal shape. Values in r²SCAN, PBEsol, LDA and HSE06 are each relaxed again in that functional, on its own lattice. Gaps are between the last filled and the first empty level on four k-points that include Γ, after a search for lower electronic states. Optical permittivities and Born charges are by perturbation theory, on k-points that our DFT code refines. The ions' harmonic response, the stiffness and the Berry phases are by finite differences on a shifted 2×2×2 k-mesh, and in HSE06 on those four points.", "definitions": "Permittivities are relative and at fixed strain, stiffnesses are at fixed field, and piezoelectric constants are the proper ones. All are those of one domain, with no part from moving walls, hopping defects or a change of phase. Axis 3 is c, from a cation to the anion that it bonds along c, and the tensors are averaged about it. d33f = e33/C33 and e31f = e31 − e33·C13/C33 are a clamped film's, kt² = e33²/(e33² + ε₀·ε33·C33), and the sound speed is the longitudinal one at open circuit. The effective polar frequency is that at which one vibration with all the Born charges' strength would give the ions' part of the permittivity. The shifts are means along axis 3, for a field or a strain along it, and linearity is tested only there. Coordinations are Hoppe's effective ones.", "known_errors": ["Mean errors of r²SCAN+rVV10 against measurements at room temperature, with marks that were set beforehand: undoped wurtzites' stiffness, 5% on 15 values (mark 10%); undoped wurtzites' piezoelectric constants, 17% on 6 values (mark 20%); undoped wurtzites' static permittivity, 8% on 5 values (mark 15%); d33 in wurtzite alloys other than AlScN, 57% on 4 values (mark 30%), which misses; their gain in d33, 37% on 6 changes with doping (mark 50%); wurtzites' optical permittivity, 12% on 11 values (mark 10%) and 37% on 5 changes with doping (mark 50%), which misses.", "For GaN alone, the sizes were off by these amounts: static permittivity +0 to +1% (2 values); stiffness −2 to +5% (5 values); optical permittivity +1% (1 value).", "Most alloys' measured values are films' or resonators', and laboratories differ by up to about half, so that error may not all be the method's. Strained films, GaN's piezoelectric constants and hosts other than AlN, GaN and ZnO weren't checked against measurements.", "Against denser k-meshes, in three alloys, the semilocal permittivities, stiffnesses and e33 moved by 0.2% at most, and the shears' e by under 2%.", "In 8 polar cells VASP, along our DFT code's patterns of shifts, differed on average by 12.6% in the ions' part of ε33, 1.2% in e33 and 0.3% in C33.", "In 12 nitride alloys, the standard deviation between two or three quasi-random arrangements was 0 to 8% in e33, 1 to 12% in d33f and 0 to 5% in ε33."], "doubts": ["Some of these results are doubtful; see the notes after them."], "phases": {"wurtzite": {"static_permittivity_33": {"r²SCAN+rVV10": 11.96, "r²SCAN": 12.06, "PBEsol": 13.09, "LDA": 12.41, "HSE06": 11.4}, "static_permittivity_11": {"r²SCAN+rVV10": 10.63, "r²SCAN": 10.7, "PBEsol": 11.64, "LDA": 11.05, "HSE06": 10.08}, "optical_permittivity_33": {"r²SCAN+rVV10": 6.26, "r²SCAN": 6.24, "PBEsol": 7.18, "LDA": 6.81, "HSE06": 5.61}, "optical_permittivity_11": {"r²SCAN+rVV10": 6.01, "r²SCAN": 5.99, "PBEsol": 6.88, "LDA": 6.51, "HSE06": 5.42}, "e33_C_per_m2": {"r²SCAN+rVV10": 0.93, "r²SCAN": 0.85, "PBEsol": 0.88, "LDA": 0.96, "HSE06": 0.88}, "e31_C_per_m2": {"r²SCAN+rVV10": -0.49, "r²SCAN": -0.46, "PBEsol": -0.48, "LDA": -0.52, "HSE06": -0.46}, "e15_C_per_m2": {"r²SCAN+rVV10": -0.33, "r²SCAN": -0.3, "PBEsol": -0.32, "LDA": -0.35, "HSE06": -0.31}, "d33_pm_per_V": {"r²SCAN+rVV10": 3.7, "r²SCAN": 3.4, "PBEsol": 3.7, "LDA": 3.8, "HSE06": 3.5}, "d31_pm_per_V": {"r²SCAN+rVV10": -1.9, "r²SCAN": -1.7, "PBEsol": -1.9, "LDA": -1.9, "HSE06": -1.7}, "d15_pm_per_V": {"r²SCAN+rVV10": -4.0, "r²SCAN": -3.6, "PBEsol": -4.0, "LDA": -4.2, "HSE06": -3.5}, "d33f_pm_per_V": {"r²SCAN+rVV10": 2.66, "r²SCAN": 2.46, "PBEsol": 2.66, "LDA": 2.68, "HSE06": 2.52}, "e31f_C_per_m2": {"r²SCAN+rVV10": -0.75, "r²SCAN": -0.69, "PBEsol": -0.73, "LDA": -0.79, "HSE06": -0.7}, "thickness_coupling_kt2_percent": {"r²SCAN+rVV10": 2.3, "r²SCAN": 1.9, "PBEsol": 2.0, "LDA": 2.3, "HSE06": 2.1}, "C33_GPa": {"r²SCAN+rVV10": 351, "r²SCAN": 346, "PBEsol": 333, "LDA": 358, "HSE06": 348}, "C11_GPa": {"r²SCAN+rVV10": 327, "r²SCAN": 324, "PBEsol": 309, "LDA": 330, "HSE06": 330}, "C12_GPa": {"r²SCAN+rVV10": 131, "r²SCAN": 126, "PBEsol": 123, "LDA": 133, "HSE06": 127}, "C13_GPa": {"r²SCAN+rVV10": 98, "r²SCAN": 94, "PBEsol": 92, "LDA": 100, "HSE06": 95}, "C44_GPa": {"r²SCAN+rVV10": 84, "r²SCAN": 85, "PBEsol": 79, "LDA": 83, "HSE06": 88}, "sound_speed_along_c_km_per_s": {"r²SCAN+rVV10": 7.57, "r²SCAN": 7.53, "PBEsol": 7.38, "LDA": 7.55, "HSE06": 7.56}, "gap_eV": {"r²SCAN+rVV10": 0.87, "r²SCAN": 0.87, "PBEsol": 0.49, "LDA": 0.62, "HSE06": 1.79}, "lattice_constants_A": {"r²SCAN+rVV10": [3.228, 5.244], "r²SCAN": [3.236, 5.256], "PBEsol": [3.232, 5.254], "LDA": [3.202, 5.208], "HSE06": [3.236, 5.247]}, "what_explains_them_in_r²SCAN+rVV10": {"c_over_a": 1.625, "mean_u": 0.3776, "least_and_most_buckling_of_a_column_A": [0.54, 0.71], "volume_per_cation_site_A3": 23.66, "density_g_per_cm3": 6.268, "by_element": {"Ga": {"coordination": 3.9, "bond_A": 1.949, "bader_charge_e": 1.66, "born_charge_11_33_e": [2.67, 2.8], "shift_against_N_pm_per_MV_per_cm": 0.25, "shift_against_N_pm_per_percent_of_strain": 0.79}, "Sn": {"coordination": 4.0, "bond_A": 2.051, "bader_charge_e": 2.03, "born_charge_11_33_e": [3.28, 3.49], "shift_against_N_pm_per_MV_per_cm": 0.34, "shift_against_N_pm_per_percent_of_strain": 1.52}, "Zn": {"coordination": 4.0, "bond_A": 2.026, "bader_charge_e": 1.12, "born_charge_11_33_e": [1.94, 2.08], "shift_against_N_pm_per_MV_per_cm": 0.28, "shift_against_N_pm_per_percent_of_strain": 1.01}, "N": {"coordination": 3.9, "bond_A": 1.969, "bader_charge_e": -1.64, "born_charge_11_33_e": [-2.66, -2.8]}}, "largest_shear_stress_that_the_held_shape_leaves_GPa": 0.2, "effective_polar_frequency_11_33_per_cm": [520, 493], "ions'_part_of_the_permittivity_33": {"linear": 5.7, "between fields of ±1 MV/cm": 5.7}, "with_the_ions_clamped": {"e33_C_per_m2": -0.83, "C33_GPa": 431}, "ions'_part_of_e33_C_per_m2": {"linear": 1.76, "between strains of ±0.5%": 1.76}}}}, "changes": {"from": "GaN, stress-free", "the wurtzite phase's static permittivity along c": {"r²SCAN+rVV10": 1.42, "r²SCAN": 1.43, "PBEsol": 1.9, "LDA": 1.71, "HSE06": 1.12, "methods_agree_on_the_sign": "yes"}, "the wurtzite phase's e33, in C/m²": {"r²SCAN+rVV10": 0.14, "r²SCAN": 0.12, "PBEsol": 0.13, "LDA": 0.15, "HSE06": 0.11, "methods_agree_on_the_sign": "yes"}, "the wurtzite phase's d33 with its plane clamped, in pm/V": {"r²SCAN+rVV10": 0.7, "r²SCAN": 0.64, "PBEsol": 0.7, "LDA": 0.7, "HSE06": 0.6, "methods_agree_on_the_sign": "yes"}, "the wurtzite phase's thickness coupling kt², in %": {"r²SCAN+rVV10": 0.7, "r²SCAN": 0.5, "PBEsol": 0.5, "LDA": 0.6, "HSE06": 0.5, "methods_agree_on_the_sign": "yes"}, "the wurtzite phase's C33, in GPa": {"r²SCAN+rVV10": -53, "r²SCAN": -53, "PBEsol": -49, "LDA": -51, "HSE06": -53, "methods_agree_on_the_sign": "yes"}}, "r²SCAN+rVV10_structure_of_the_wurtzite_phase": {"cell_A": [[9.684, 0.0, 0.0], [0.0, 11.182, 0.0], [0.0, 0.0, 10.488]], "fractional_positions": {"Ga": "0.9965 0.0027 0.9970; 0.1641 0.2477 0.9989; 0.0025 0.1625 0.2505; 0.1657 0.4105 0.2492; 0.9998 0.9997 0.5010; 0.1650 0.2447 0.5031; 0.0014 0.1668 0.7479; 0.1642 0.4119 0.7519; 0.9996 0.4974 0.9946; 0.9995 0.6697 0.2561; 0.1660 0.9260 0.2555; 0.9986 0.5006 0.5069; 0.1606 0.7582 0.5083; 0.9976 0.6664 0.7445; 0.1683 0.9222 0.7443; 0.3301 0.1645 0.2546; 0.4990 0.4094 0.2518; 0.5008 0.2425 0.5058; 0.3323 0.4965 0.9946; 0.5037 0.7555 0.9879; 0.4996 0.9278 0.2535; 0.5031 0.7599 0.5103; 0.4974 0.9190 0.7508; 0.8345 0.2462 0.9927; 0.6671 0.1591 0.2543; 0.6669 0.9977 0.5015; 0.8338 0.2440 0.5055; 0.6662 0.1643 0.7440; 0.8325 0.4150 0.7494; 0.6672 0.5018 0.9903; 0.8324 0.7543 0.9925; 0.8348 0.9234 0.2516; 0.6692 0.4991 0.5109; 0.8362 0.7541 0.5057; 0.6677 0.6684 0.7484; 0.8343 0.9190 0.7501", "Sn": "0.1642 0.7552 0.9885; 0.4992 0.2454 0.9942; 0.3317 0.6684 0.2479; 0.3328 0.4957 0.5088; 0.8364 0.4115 0.2503; 0.6697 0.6729 0.2522", "Zn": "0.3363 0.0004 0.9990; 0.3339 0.0014 0.5023; 0.3324 0.1633 0.7443; 0.5028 0.4127 0.7493; 0.3350 0.6697 0.7491; 0.6672 0.9945 0.9983", "N": "0.0000 0.0009 0.1860; 0.1637 0.2492 0.1880; 0.9982 0.1659 0.4362; 0.1570 0.4149 0.4347; 0.9982 0.0027 0.6862; 0.1582 0.2529 0.6852; 0.9994 0.1676 0.9366; 0.1646 0.4161 0.9407; 0.0067 0.5053 0.1856; 0.1577 0.7561 0.1902; 0.9986 0.6648 0.4406; 0.1584 0.9148 0.4370; 0.9989 0.4995 0.6910; 0.1584 0.7531 0.6913; 0.9917 0.6605 0.9343; 0.1593 0.9254 0.9320; 0.3318 0.0011 0.1956; 0.5025 0.2465 0.1953; 0.3323 0.1766 0.4367; 0.5097 0.4155 0.4368; 0.3337 0.9931 0.6895; 0.5068 0.2463 0.6858; 0.3230 0.1695 0.9390; 0.5010 0.4232 0.9449; 0.3331 0.4917 0.1898; 0.5005 0.7594 0.1818; 0.3332 0.6738 0.4449; 0.5076 0.9142 0.4359; 0.3264 0.4967 0.6991; 0.5073 0.7516 0.6901; 0.3393 0.6623 0.9497; 0.5000 0.9131 0.9337; 0.6684 0.9989 0.1931; 0.8332 0.2407 0.1837; 0.6694 0.1655 0.4391; 0.8337 0.4148 0.4462; 0.6692 0.9984 0.6868; 0.8344 0.2501 0.6894; 0.6748 0.1664 0.9310; 0.8333 0.4155 0.9409; 0.6612 0.4982 0.1841; 0.8426 0.7551 0.1842; 0.6683 0.6657 0.4471; 0.8344 0.9156 0.4381; 0.6744 0.5041 0.6914; 0.8339 0.7518 0.6893; 0.6694 0.6669 0.9396; 0.8410 0.9141 0.9348"}}, "notes_on_the_results": {"doubts": ["In PBEsol the wurtzite phase's gap is under 0.6 eV, where a functional's error in the gap can weigh heavily on the responses."]}, "run_times": ["one phase's search with PET-MAD, and its r²SCAN+rVV10 relaxations in our DFT code, 2 runs (96 atoms): 116 to 228 s each on 8 vCPUs (Intel Xeon).", "r²SCAN+rVV10 relaxations and responses to fields and strains, for 1 phase, in our DFT code (96 atoms): 20,811 s on 16 vCPUs (Intel Xeon).", "the phases relaxed again in r²SCAN, in our DFT code, with steps from PET-MAD (96 atoms): 62 s on 8 vCPUs (Intel Xeon).", "r²SCAN relaxations and responses to fields and strains, for 1 phase, in our DFT code (96 atoms): 6,603 s on 16 vCPUs (Intel Xeon).", "the phases relaxed again in PBEsol, in our DFT code, with steps from PET-MAD (96 atoms): 32 s on 8 vCPUs (Intel Xeon).", "PBEsol relaxations and responses to fields and strains, for 1 phase, in our DFT code (96 atoms): 2,429 s on 16 vCPUs (AMD EPYC).", "the phases relaxed again in LDA, in our DFT code, with steps from PET-MAD (96 atoms): 39 s on 8 vCPUs (Intel Xeon).", "LDA relaxations and responses to fields and strains, for 1 phase, in our DFT code (96 atoms): 1,866 s on 16 vCPUs (Intel Xeon).", "HSE06 relaxations and responses to fields and strains, for 1 phase, in our DFT code (96 atoms): 10,714 s on 16 vCPUs (Intel Xeon)."]}